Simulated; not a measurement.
{"formula": "LaGaSb2", "space_group": "C222_1", "property": "Bader charges", "method": {"name": "r²SCAN+rVV10, with Bader's analysis of the density", "program": "our DFT code", "known_error": "In our tests on over 100 crystals, our DFT code's and VASP's mean charges of an element differed by 0.01 e in the median, and by about 0.3 e at most, in perchlorates, where our DFT code's match a calculation with all the electrons."}, "notes": ["Sites are numbered by element in the order of the structure's list, and are given only where an element's atoms differ by 0.05 e or more.", "A Bader charge is not an oxidation state: in a salt it's usually smaller, and in an alloy it also counts how the atoms share the space.", "Our own script averages the atoms' charges, and gives any maximum of the density on a bond between two like atoms of a non-metal or metalloid to those atoms.", "Electrons between the atoms, as in an electride, count as an atom's unless the density has a maximum there.", "The values leave out spin–orbit coupling."], "structure": {"cell": {"a": 4.353, "b": 23.051, "c": 4.392}, "sites": [["La", "4b", 0, 0.1368, 0.25], ["Ga", "4a", 0.1496, 0, 0], ["Sb", "4b", 0, 0.413, 0.25], ["Sb", "4b", 0, 0.7504, 0.25]], "relaxed_in": "r²SCAN+rVV10", "starting_structure": "a calculated one from the Materials Project"}, "values": {"mean_charges_e": {"La": 1.5, "Ga": 0.06, "Sb": -0.78}, "charges_of_unlike_sites_e": {"Sb1": -1.0, "Sb2": -0.56}, "mean_basin_volumes_Å3": {"La": 23.1, "Ga": 19.7, "Sb": 33.7}}, "ground_state": {"method": "r²SCAN+rVV10", "program": "our DFT code", "energy_above_hull_meV_per_atom": 35, "magnetic_order": "none"}, "run_times": {"this_property": ["Our DFT code, r²SCAN+rVV10 single point with Bader charges (8 atoms, 480 k-points): 28 s on 16 vCPUs (Intel Xeon)."]}}